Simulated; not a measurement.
{"formula": "Co2B2O5", "space_group": "P-1", "property": "vacancy", "of": {"defect": "O vacancy", "site": ["O", "2i", 0.0617, 0.8618, 0.2992], "charge": 0}, "method": {"name": "r²SCAN+U (U = 2.3 eV on Co) supercell, relaxed in a fixed cell", "program": "dft", "known_error": ""}, "notes": ["It is in an antiferromagnetic supercell of 108 atoms that repeats every 9.5 Å.", "With a U, the energy of elemental O has a shift that is fitted to measured formation enthalpies.", "In the compound the chemical potential of O is at most its element's, and wherever it is lower, the vacancy costs less by as much.", "Only the neutral defect was calculated, though in a crystal with a gap a charged one may cost less.", "An element's sites are numbered in the order in which the structure lists them.", "The remaining notes are on the crystal's structure and ground state.", "In our tests on oxides, the gap in r²SCAN with a U missed measured ones by 0.5 eV on average, and was about as often too wide as too narrow.", "r²SCAN+U can choose the wrong magnetic order, or give one to a crystal that really has none."], "caution": "Some of these results are doubtful; see the notes after them.", "structure": {"cell": {"a": 3.173, "b": 6.168, "c": 9.256, "alpha": 104.41, "beta": 90.57, "gamma": 92.02}, "sites": [["Co", "2i", 0.2284, 0.2175, 0.3593], ["Co", "2i", 0.2633, 0.6278, 0.8996], ["B", "2i", 0.1652, 0.1176, 0.8296], ["B", "2i", 0.1994, 0.6823, 0.354], ["O", "2i", 0.0617, 0.8618, 0.2992], ["O", "2i", 0.2416, 0.4783, 0.2558], ["O", "2i", 0.238, 0.3011, 0.945], ["O", "2i", 0.271, 0.7209, 0.5017], ["O", "2i", 0.2834, 0.9057, 0.8173]], "relaxed_in": "r²SCAN+U (U = 2.3 eV on Co)", "starting_structure": "a measured one from the Crystallography Open Database"}, "values": {"formation_energy_with_its_atom_put_in_its_element_eV": 6.01, "element_as": "O₂'s fitted energy", "change_of_net_moment_muB": 0.0}, "ground_state": {"method": "r²SCAN+U", "program": "dft", "energy_above_hull_meV_per_atom": 24, "magnetic_order": "antiferromagnetic"}, "notes_on_the_results": {"notes": ["Of the sites that DFT relaxed, the cheapest is O1.", "Relaxing moves the nearest atoms: 2 B by 0.32 Å inwards on average. The distances that shorten by 0.4 Å or more, to under 3.6 Å, are 1 B–B from 2.62 to 1.89 Å, 1 Co–O from 3.63 to 3.10 Å, 2 B–O from 3.11 to 2.69 Å, 2 B–O from 3.70 to 2.96 Å and 1 O–O from 3.91 to 3.44 Å.", "The crystal's gap in r²SCAN+U is 3.36 eV, and the vacancy leaves no level deep in it, and no free electrons or holes. Its empty levels lie down to about 0.1 eV under the conduction band, and its filled levels lie up to about 0.2 eV above the valence band, so any electrons that it frees lie there or lower.", "Taken as a simple anion's, the vacancy frees two electrons. A U can hold them on single atoms, so relaxations were started with them on chosen atoms, and with none chosen. In the lowest, no single atom with a U takes up much of them. Every start ended in that state. Other placements may be lower.", "A learned potential (PET-OMat) gave DFT its first guesses. It also pushed the atoms around this vacancy to look for other minima, and the lowest that it reached in that way led DFT to a higher form. Also relaxed: O4, 0.02 eV higher (its largest move is Co's 0.39 Å, its shortest new contact is B–Co at 2.36 Å and its highest filled level lies about 0.6 eV above the valence band); O1 from a pushed guess, 0.04 eV higher (its largest move is O's 0.54 Å and its shortest new contact is B–B at 1.89 Å); O2, 0.13 eV higher (its largest move is Co's 0.36 Å, its shortest new contact is B–Co at 2.34 Å and its highest filled level lies about 0.9 eV above the valence band); O3, 0.28 eV higher; O5, 0.31 eV higher."]}, "run_times": {"this_property": ["The learned potential PET-OMat, relaxations of a supercell with a vacancy (107 atoms, 5 defect positions): 3.5 min on 16 vCPUs (AMD EPYC).", "r²SCAN+U relaxation in a fixed cell, 20 runs (8 k-points, spin-polarised): from 93 s (107 atoms, 6 steps) to 15 min (107 atoms, 13 steps) on 16 vCPUs, summing to 2.4 h.", "r²SCAN+U single point, 6 runs (spin-polarised): from 9 s (36 atoms, 24 k-points) to 4.7 min (107 atoms, 18 k-points) on 16 vCPUs, summing to 15 min.", "Together these used 43 vCPU-hours.", "Its runs, timed or not, include those on the perfect crystal, but not any shared ones behind its element's energy."]}}